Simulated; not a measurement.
{"formula": "Cs3TiTe3", "space_group": "C2/m", "property": "a calculation that gave no result", "of": {"calculation": "magnetocrystalline anisotropy", "settings": {"functional": "r2SCAN", "self-consistent": false}}, "method": {"name": "magnetocrystalline anisotropy, for the crystal as relaxed in r²SCAN+rVV10", "program": "dft"}, "notes": ["The remaining notes are on the crystal's structure and ground state.", "Without a U, the gap in r²SCAN+rVV10 of a compound with moments on an open d shell can be several times too narrow.", "r²SCAN+rVV10 can choose the wrong magnetic order, or give one to a crystal that really has none."], "structure": {"cell": {"a": 9.661, "b": 14.089, "c": 9.614, "beta": 107.54}, "sites": [["Cs", "4g", 0, 0.1599, 0], ["Cs", "4h", 0, 0.3011, 0.5], ["Cs", "4i", 0.3887, 0, 0.1301], ["Ti", "4i", 0.1343, 0, 0.6376], ["Te", "4i", 0.1452, 0, 0.3613], ["Te", "8j", 0.2292, 0.3485, 0.2228]], "relaxed_in": "r²SCAN+rVV10", "starting_structure": "a calculated one from the Alexandria database"}, "ground_state": {"method": "r²SCAN+rVV10", "program": "dft", "energy_above_hull_meV_per_atom": 0, "magnetic_order": "antiferromagnetic"}, "notes_on_the_results": {"notes": ["The anisotropy is not settled, since second variation couldn't be solved, and self-consistent runs alone aren't made for an order of so low a symmetry. The finest k-mesh has 24 points, with a smearing of 0.05 eV."]}, "run_times": {"this_calculation": ["r²SCAN single point with force-theorem magnetic anisotropy, stopped by an error (14 atoms, 24 k-points, spin-polarised): 4.4 min on 16 vCPUs (Intel Xeon).", "r²SCAN single point (14 atoms, 24 k-points, spin-polarised): 4.0 min on 4 vCPUs (Intel Xeon).", "pymatgen, Ewald sums of magnetic dipoles: 1 s on 4 vCPUs (AMD EPYC).", "Together these used 86 vCPU-minutes."]}}